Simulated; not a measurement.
{"formula": "CsScGeBr6", "space_group": "P312", "property": "refractive index and optical absorption", "method": {"name": "r²SCAN+rVV10 by independent particles, moved to HSE06's gap, without excitons, local fields, phonons or spin–orbit coupling", "program": "dft", "known_error": "In our tests on 54 crystals with direct gaps over 1.2 eV, it missed the refractive index measured below the gap by 3% on average, while Abbe numbers were about a quarter too high, and absorption near the edge was often only half the measured."}, "notes": ["The onsets share the error of HSE06's gap. In our tests on 31 oxides and halides of Zn, Cd, Ga, In, Ge, Sn or Sb, HSE06's gap was nearly always narrower than the measured one, by 0.55 eV on average.", "Coordinates of k are in the reciprocal axes of the conventional cell.", "The remaining notes are on the crystal's structure and ground state.", "The gap of a halide in r²SCAN+rVV10 is typically 25 to 35% too narrow, by our tests."], "caution": "Some of these results are doubtful; see the notes after them.", "structure": {"cell": {"a": 7.011, "c": 8.038}, "sites": [["Cs", "1a", 0, 0, 0], ["Sc", "1d", "1/3", "2/3", 0.5], ["Ge", "1f", "2/3", "1/3", 0.5], ["Br", "6l", 0.0143, 0.3723, 0.6923]], "relaxed_in": "r²SCAN+rVV10", "starting_structure": "a calculated one from the Alexandria database"}, "values": {"refractive_index_at_long_wavelengths": 1.91, "electronic_permittivity": 3.63, "refractive_index_at_589_nm": 1.98, "refractive_index_at_589_nm_by_polarisation": {"across c": 2.02, "along c": 1.92}, "birefringence_at_long_wavelengths": 0.07, "birefringence_at_589_nm": 0.1, "abbe_number": 15, "onset_of_direct_absorption_at_1_per_μm_eV": 3.87, "onset_above_band_gap_eV": 0.02, "onset_of_direct_absorption_at_10_per_μm_eV": 3.87, "direct_absorption_at_589_nm_per_μm": 0, "efficiency_of_an_ideal_solar_cell_0.5_μm_thick_by_direct_absorption_percent": 0.1}, "ground_state": {"method": "r²SCAN+rVV10", "program": "dft", "energy_above_hull_meV_per_atom": 48, "magnetic_order": "none"}, "notes_on_the_results": {"notes": ["Every transition is moved up by 0.85 eV, which makes the least direct gap 3.87 eV, as in HSE06. That is also its band gap, to within 0.02 eV.", "The transition across r²SCAN+rVV10's least direct gap, at a point near k = (0.19, 0.19, 0.49), is weak: its Kane energy 2|p|²/m is 0.69 eV, as a mean over polarisations (1.0 across c and 0.00 along c). The first transition at that point whose mean Kane energy is 1 eV or more lies 1.58 eV higher. But absorption is strong just above that gap, so the transition across the least direct gap doesn't describe the edge.", "Some polarisation reaches 1 per μm at 3.87 eV, but from 4.19 to 4.80 eV none does, and only at 4.84 eV do they all. By axis, it is first reached at 3.87 eV across c and 4.80 eV along c. In between, the strongest absorption falls back to 0.00 per μm, at 4.42 eV.", "Up to 11 eV, the mean ε₂, smoothed by 0.1 eV, has peaks of 6.5 at 5.5 eV and 6.5 at 7.0 eV.", "Spin–orbit coupling, which is left out, narrows the band gap by 0.06 eV, and may move the onsets by as much.", "A weaker band lies below the main absorption, and the onset at 1 per μm may be either's."]}, "run_times": {"this_property": ["HSE06 single point with band energies (9 atoms, 3×3×3 k-mesh, bands at 8 k-points): 23 s on 16 vCPUs (AMD EPYC).", "r²SCAN+rVV10 single point with independent-particle optics (9 atoms, 4×4×4 k-mesh, 101 bands, k·p interpolation between the k-points): 22 s on 4 vCPUs (AMD EPYC).", "r²SCAN+rVV10 single point with independent-particle optics (9 atoms, 4×4×4 k-mesh, 1 k-point for the optics, 29 empty bands): 15 s on 4 vCPUs (AMD EPYC).", "Together these used 8.6 vCPU-minutes."]}}